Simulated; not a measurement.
{"formula": "PtAu2Zn4", "space_group": "Cmmm", "property": "Bader charges", "method": {"name": "r²SCAN, with Bader's analysis of the density", "program": "our DFT code", "known_error": "In our tests on over 100 crystals, our DFT code's and VASP's mean charges of an element differed by 0.01 e in the median, and by about 0.3 e at most, in perchlorates, where our DFT code's match a calculation with all the electrons."}, "notes": ["A Bader charge is not an oxidation state: in a salt it's usually smaller, and in an alloy it also counts how the atoms share the space.", "Our own script averages the atoms' charges, and gives any maximum of the density on a bond between two like atoms of a non-metal or metalloid to those atoms.", "Electrons between the atoms, as in an electride, count as an atom's unless the density has a maximum there.", "The values leave out spin–orbit coupling."], "structure": {"cell": {"a": 6.371, "b": 8.461, "c": 4.227}, "sites": [["Pt", "2a", 0, 0, 0], ["Au", "4j", 0, 0.2411, 0.5], ["Zn", "4e", 0.25, 0.25, 0], ["Zn", "4h", 0.2768, 0, 0.5]], "relaxed_in": "r²SCAN", "starting_structure": "a calculated one from the Alexandria database"}, "values": {"mean_charges_e": {"Pt": -0.89, "Au": -0.7, "Zn": 0.57}, "mean_basin_volumes_Å3": {"Pt": 21.1, "Au": 20.6, "Zn": 12.9}}, "ground_state": {"method": "r²SCAN", "program": "our DFT code", "energy_above_hull_meV_per_atom": 53, "magnetic_order": "none"}, "run_times": {"this_property": ["Our DFT code, r²SCAN single point with Bader charges (7 atoms, 768 k-points): 36 s on 4 vCPUs (Intel Xeon)."]}}